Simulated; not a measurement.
{"formula": "AlSiCN", "space_group": "P3m1", "property": "spin–orbit splittings at the band edges", "method": {"name": "r²SCAN with spin–orbit coupling", "program": "dft", "known_error": "In our tests on 11 semiconductors with no atom heavier than tellurium, r²SCAN's split-off energies were typically 5% under the measured ones (in Carrier and Wei, arXiv:cond-mat/0403409), while its gaps are usually too narrow, and its spin splittings have had only one test against measurement (Sakano et al., arXiv:1205.3005)."}, "notes": ["The bands, and so the gap, were made self-consistent with spin–orbit coupling, with no atom moved.", "The remaining notes are on the crystal's structure and ground state.", "The gap in r²SCAN is typically 20 to 30% too narrow, by our tests."], "values": {"r²SCAN_gap_without_the_coupling_eV": 3.88, "r²SCAN_gap_with_the_coupling_eV": 3.88, "valence_top_at": "Γ", "conduction_bottom_at": "K", "valence_spin_splitting_meV": 0, "valence_spin_splitting_coefficient_α_eV_Å": "under 0.05", "conduction_spin_splitting_meV": 0}, "structure": {"cell": {"a": 3.091, "c": 5.022}, "sites": [["Al", "1a", 0, 0, 0], ["Si", "1b", "1/3", "2/3", 0.4894], ["C", "1a", 0, 0, 0.6011], ["N", "1b", "1/3", "2/3", 0.1293]], "relaxed_in": "r²SCAN", "starting_structure": "a calculated one from the Materials Project"}, "ground_state": {"method": "r²SCAN", "program": "dft", "energy_above_hull_meV_per_atom": 38, "magnetic_order": "none"}, "notes_on_the_results": {"notes": ["Without the coupling, neither edge is a threefold level that lies clear of the other bands, so no split-off energy is given.", "Spins at the valence edge: the band's two branches lie within 1 meV of each other. Near Γ they have no splitting that is linear in k, or one with a coefficient under 0.05 eV Å.", "Spins at the conduction edge: the band's two branches lie within 1 meV of each other. The edge is a valley away from the k-points at which time reversal makes them meet, so it has no Rashba coefficient."]}, "run_times": {"this_property": ["r²SCAN+SOC single point with band energies (4 atoms, 243 k-points, with a search for the band edges): 9 s on 4 vCPUs (AMD EPYC)."]}}